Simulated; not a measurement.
{"material": "amorphous SiO₂/largely crystalline HfO₂ with an oxide layer of 75% Lu and 25% Zr", "family": "dipole layers between amorphous silica and largely crystalline hafnia", "design": {"dopant": "Lu", "codopant": "Zr", "share": 25}, "added_cations_1e14_per_cm2": {"Lu": 5.44, "Zr": 1.81}, "method": "Learned potentials made this structure. NEP89 quenched the two films, and PET-MAD relaxed them, and then, with every mass set to 25 u, melted the middle of the stack at 5000 K, held it at 3200 K for 4.5 ps, cooled it to 1400 K in 9 ps and then to 100 K, and relaxed it. r²SCAN at 500 eV (PAW, Γ point, dipole correction) then relaxed it for up to 12 steps, towards 0.12 eV/Å. Atoms tagged 0 stayed where the potentials put them, and those tagged 2 moved as one body. The undoped stacks' and crystalline oxides' values were calculated beforehand in the DFT code, with the same PAW files. A threshold shift is the vacuum step of a blank, which is the same stack with a layer of HfO₂, less this stack's.", "check_against_measurements": "This method missed its check: for six elements, differences between mean shifts were 0.32 V off, where 0.25 was allowed and predicting no change gives 0.44. That supports a large change's direction, and not its size. The other quantities are unchecked. No measured shift was compared for Lu. No measured shift was compared for Zr.", "limits": "There is no silicon channel, gate metal or fixed charge, and the layer was put at the interface by hand. The potentials have no explicit long-range electrostatics. PET-MAD's energies favour large dipoles more than r²SCAN's do, so it probably exaggerates differences between layers. The slab's free faces can set its gap. The melt's height is fixed by an assumed volume for each oxide, which the added thickness mostly repeats.", "note": "This is one small glass. Its step scatters from glass to glass by 0.6 to 1.2 V, depending on the layer, so only the mean of many is a prediction. A state's shares are as the DFT code divides it among the atoms, and another division would give other shares.", "zero_of_the_shifts": "The blank only adds HfO₂ to HfO₂, which should shift nothing, yet its vacuum step lies 0.26 ± 0.05 V from that of the stack with no layer, for an unknown cause. So the zero of these shifts is unsure by about that much, and those from the blank were mostly more negative than the measured ones. This layer's mean shift is negative from the blank and positive from the stack with no layer, so the calculation doesn't show which way it moves a threshold.", "threshold_shift_of_all_cells_V": {"mean": -0.255, "standard_error": 0.071, "cells": 127, "mean_from_the_stack_with_no_layer": 0.009}, "r2SCAN": {"vacuum_step_hafnia_less_silica_eV": -0.707, "slab_gap_eV": 4.119, "highest_filled_state_shares": {"O": 0.96, "Si": 0.0, "Hf": 0.04, "Zr": 0.0, "Lu": 0.0}, "lowest_empty_state_shares": {"O": 0.37, "Si": 0.01, "Hf": 0.15, "Zr": 0.46, "Lu": 0.02}, "threshold_shift_V": -0.688, "largest_force_left_eV_per_angstrom": 0.056, "dopants": {"Lu": {"effective_coordination_number": 5.39, "oxygen_bond_angstrom": 2.223, "share_of_its_oxygens_on_Si": 0.44, "share_of_its_oxygens_on_Hf": 0.62}, "Zr": {"effective_coordination_number": 6.03, "oxygen_bond_angstrom": 2.13, "share_of_its_oxygens_on_Si": 0.25, "share_of_its_oxygens_on_Hf": 0.75}}, "Si_O_Si_bridges": 42, "oxygens_on_one_Si": 12, "O_O_bonds": 0}, "structure_from_the_learned_potentials": {"cell_angstrom": [10.5, 10.5, 29.0], "elements": "O O Si O Si O O O O O Si Si O O O O O O O Si O O Si O O O O O Si O O O O Si O Si O Si O O Si O O O Si O O O Si O Si Si Si Si Si O O O O O O O O O Si Si Si Si O Si O Si O O O Hf O O O O O O O Hf Hf O O O O O Hf Hf O O O O O O Hf Hf O O Hf O Hf O O Hf Hf O Hf Hf O O Hf O Hf O O Hf O O O O O O Hf O Hf O O Hf O O O Hf O Hf Hf O O Hf Hf O Zr O O Lu O Lu O Zr O Lu Lu O O O Lu O O O O Lu O", "tags": "111011001000011111000100110010101011101010011011010000000011000001111111212212121112222111212211112111111221122112221222212122221122111211222112111111111111111111111", "positions_angstrom": [[4.73, 3.332, 14.696], [10.132, 4.291, 9.3], [1.301, 0.692, 9.341], [2.556, 7.418, 8.742], [5.979, 3.888, 15.717], [8.706, 8.078, 14.322], [2.048, 0.667, 7.915], [3.734, 3.728, 5.982], [1.309, 9.636, 9.844], [0.396, 8.59, 7.698], [4.088, 7.032, 8.392], [5.14, 9.681, 6.863], [4.251, 5.845, 7.305], [6.183, 2.834, 12.405], [5.106, 0.822, 13.918], [8.294, 4.377, 12.303], [0.488, 7.198, 10.12], [3.679, 6.582, 14.311], [7.866, 5.01, 7.593], [4.957, 4.532, 6.666], [5.914, 10.472, 8.065], [8.209, 10.467, 9.388], [1.022, 4.642, 8.556], [4.654, 8.32, 7.602], [8.313, 2.054, 10.934], [6.199, 8.867, 10.13], [7.579, 8.41, 7.893], [7.849, 2.363, 8.332], [2.983, 1.112, 11.789], [9.134, 9.117, 5.821], [0.366, 5.577, 12.011], [1.551, 3.405, 7.644], [7.122, 4.144, 10.048], [1.189, 8.236, 9.046], [6.582, 9.403, 12.829], [1.489, 6.137, 11.021], [4.012, 8.881, 13.282], [7.139, 3.821, 8.412], [5.315, 7.026, 12.115], [9.204, 5.132, 5.45], [3.898, 7.302, 12.853], [6.347, 9.361, 5.788], [3.873, 10.435, 6.19], [2.018, 5.128, 9.805], [5.071, 10.022, 12.822], [7.524, 7.031, 5.706], [7.569, 6.806, 10.796], [2.228, 1.479, 10.417], [2.306, 0.413, 6.332], [4.383, 0.237, 11.531], [7.704, 5.474, 6.044], [7.001, 9.549, 8.888], [0.225, 5.644, 5.837], [2.143, 3.384, 6.102], [7.676, 8.526, 6.268], [5.615, 3.677, 7.883], [6.231, 4.824, 5.638], [2.024, 1.841, 5.598], [5.022, 6.628, 9.634], [10.325, 1.359, 9.255], [0.423, 7.21, 5.381], [0.58, 5.734, 7.431], [1.295, 9.807, 5.666], [1.266, 4.502, 5.273], [0.193, 8.676, 6.106], [6.084, 7.324, 10.678], [7.427, 3.304, 11.459], [8.717, 1.496, 9.446], [2.691, 6.897, 11.825], [7.479, 9.155, 14.209], [6.631, 5.282, 15.185], [4.932, 2.41, 13.355], [9.178, 6.921, 21.893], [4.324, 9.238, 16.63], [7.429, 9.674, 23.666], [5.681, 8.385, 23.286], [4.086, 5.892, 20.033], [2.183, 4.401, 21.703], [3.632, 8.236, 19.347], [3.933, 1.991, 23.725], [1.67, 9.5, 18.079], [5.898, 9.67, 18.788], [5.866, 6.703, 18.188], [9.185, 3.142, 23.291], [0.43, 0.557, 22.192], [5.687, 4.393, 21.706], [0.434, 1.991, 23.72], [3.992, 0.566, 20.105], [0.778, 6.709, 17.305], [3.225, 6.621, 17.026], [9.179, 8.386, 23.285], [9.045, 6.656, 19.399], [3.926, 9.675, 23.66], [7.43, 7.234, 23.713], [6.905, 3.161, 19.062], [10.222, 1.383, 14.269], [4.366, 3.188, 19.604], [0.413, 2.716, 20.204], [7.43, 5.802, 22.186], [8.099, 9.845, 18.89], [7.653, 8.19, 20.002], [2.1, 1.181, 15.956], [5.63, 7.873, 19.812], [10.027, 2.459, 17.337], [2.284, 6.609, 18.895], [3.928, 7.236, 23.712], [3.93, 4.431, 23.658], [2.256, 3.129, 19.959], [1.166, 0.132, 14.613], [0.426, 9.676, 23.657], [3.929, 5.804, 22.186], [10.375, 4.508, 16.753], [7.294, 5.715, 20.102], [7.435, 1.989, 23.727], [3.931, 0.557, 22.198], [0.432, 4.432, 23.654], [1.974, 6.422, 15.516], [5.684, 9.644, 21.708], [2.181, 6.924, 21.888], [5.685, 3.139, 23.293], [2.183, 1.671, 21.904], [1.78, 4.413, 15.878], [5.68, 6.918, 21.896], [2.1, 4.545, 18.567], [2.178, 9.647, 21.702], [9.183, 4.396, 21.703], [2.184, 3.143, 23.289], [5.684, 1.668, 21.911], [3.573, 9.982, 18.32], [7.446, 0.874, 20.122], [9.181, 1.672, 21.907], [7.432, 0.554, 22.199], [9.812, 0.41, 19.191], [9.19, 4.989, 18.288], [7.725, 0.529, 17.3], [2.18, 8.388, 23.282], [0.476, 6.451, 20.01], [5.612, 1.551, 19.384], [0.43, 5.806, 22.181], [7.435, 4.43, 23.661], [9.175, 9.647, 21.706], [0.691, 0.678, 17.791], [5.676, 4.748, 19.167], [0.431, 7.236, 23.708], [10.034, 8.108, 16.11], [9.15, 3.816, 15.327], [2.05, 0.356, 12.848], [8.969, 2.57, 19.555], [9.035, 8.134, 17.911], [5.935, 0.198, 16.14], [2.279, 1.747, 18.43], [8.831, 1.688, 15.663], [3.57, 2.48, 12.494], [5.134, 7.228, 16.237], [8.524, 5.462, 14.139], [5.116, 4.218, 17.077], [6.438, 8.642, 15.34], [1.271, 8.428, 15.074], [3.179, 2.958, 16.841], [10.23, 6.128, 15.262], [6.871, 2.54, 15.743], [10.176, 10.233, 16.224], [4.736, 1.313, 17.547], [9.208, 5.573, 10.631], [7.792, 0.167, 14.679]]}, "structure_after_r2SCAN": {"cell_angstrom": [10.5, 10.5, 29.0], "elements": "O O Si O Si O O O O O Si Si O O O O O O O Si O O Si O O O O O Si O O O O Si O Si O Si O O Si O O O Si O O O Si O Si Si Si Si Si O O O O O O O O O Si Si Si Si O Si O Si O O O Hf O O O O O O O Hf Hf O O O O O Hf Hf O O O O O O Hf Hf O O Hf O Hf O O Hf Hf O Hf Hf O O Hf O Hf O O Hf O O O O O O Hf O Hf O O Hf O O O Hf O Hf Hf O O Hf Hf O Zr O O Lu O Lu O Zr O Lu Lu O O O Lu O O O O Lu O", "tags": "111011001000011111000100110010101011101010011011010000000011000001111111212212121112222111212211112111111221122112221222212122221122111211222112111111111111111111111", "positions_angstrom": [[4.649, 3.552, 14.49], [10.138, 4.261, 9.281], [1.265, 0.7, 9.308], [2.556, 7.418, 8.742], [5.934, 4.143, 15.45], [8.712, 8.36, 14.079], [2.048, 0.667, 7.915], [3.734, 3.728, 5.982], [1.306, 9.648, 9.838], [0.396, 8.59, 7.698], [4.088, 7.032, 8.392], [5.14, 9.681, 6.863], [4.251, 5.845, 7.305], [6.172, 2.959, 12.303], [5.028, 0.989, 13.724], [8.345, 4.427, 12.221], [0.468, 7.199, 10.086], [3.678, 6.797, 14.182], [7.866, 5.01, 7.593], [4.957, 4.532, 6.666], [5.914, 10.472, 8.065], [8.185, 10.466, 9.425], [1.022, 4.642, 8.556], [4.654, 8.32, 7.602], [8.312, 2.078, 10.919], [6.165, 8.862, 10.093], [7.579, 8.41, 7.893], [7.849, 2.363, 8.332], [2.988, 1.296, 11.612], [9.134, 9.117, 5.821], [0.368, 5.627, 11.991], [1.551, 3.405, 7.644], [7.141, 4.193, 10.014], [1.189, 8.236, 9.046], [6.562, 9.62, 12.598], [1.492, 6.158, 10.994], [4.007, 9.038, 12.99], [7.139, 3.821, 8.412], [5.345, 7.061, 12.082], [9.204, 5.132, 5.45], [3.908, 7.438, 12.709], [6.347, 9.361, 5.788], [3.873, 10.435, 6.19], [2.015, 5.139, 9.791], [5.049, 10.211, 12.595], [7.524, 7.031, 5.706], [7.59, 6.844, 10.802], [2.161, 1.62, 10.283], [2.306, 0.413, 6.332], [4.39, 0.448, 11.304], [7.704, 5.474, 6.044], [7.001, 9.549, 8.888], [0.225, 5.644, 5.837], [2.143, 3.384, 6.102], [7.676, 8.526, 6.268], [5.615, 3.677, 7.883], [6.231, 4.824, 5.638], [2.024, 1.841, 5.598], [5.039, 6.612, 9.617], [10.286, 1.331, 9.191], [0.423, 7.21, 5.381], [0.58, 5.734, 7.431], [1.295, 9.807, 5.666], [1.266, 4.502, 5.273], [0.193, 8.676, 6.106], [6.096, 7.329, 10.647], [7.458, 3.358, 11.415], [8.699, 1.494, 9.445], [2.701, 6.975, 11.711], [7.475, 9.419, 13.971], [6.583, 5.529, 14.903], [4.875, 2.582, 13.191], [9.123, 7.232, 21.575], [4.278, 9.51, 16.344], [7.373, 9.984, 23.348], [5.626, 8.696, 22.968], [4.036, 6.195, 19.726], [2.128, 4.712, 21.385], [3.6, 8.559, 19.076], [3.877, 2.302, 23.407], [1.62, 9.778, 17.796], [5.876, 9.984, 18.459], [5.841, 7.008, 17.898], [9.13, 3.453, 22.973], [0.375, 0.868, 21.874], [5.631, 4.704, 21.388], [0.379, 2.302, 23.402], [3.954, 0.874, 19.796], [0.745, 7.022, 17.056], [3.187, 6.902, 16.813], [9.124, 8.696, 22.967], [8.986, 6.959, 19.122], [3.87, 9.986, 23.342], [7.374, 7.544, 23.395], [6.851, 3.473, 18.769], [10.204, 1.662, 14.005], [4.302, 3.492, 19.271], [0.365, 3.006, 19.927], [7.375, 6.113, 21.868], [8.065, 10.144, 18.615], [7.599, 8.503, 19.727], [2.063, 1.467, 15.698], [5.595, 8.182, 19.516], [10.001, 2.742, 17.083], [2.245, 6.916, 18.644], [3.872, 7.546, 23.394], [3.875, 4.741, 23.34], [2.2, 3.423, 19.665], [1.127, 0.392, 14.388], [0.371, 9.987, 23.339], [3.874, 6.115, 21.868], [10.351, 4.772, 16.529], [7.231, 6.03, 19.798], [7.379, 2.3, 23.409], [3.876, 0.868, 21.88], [0.377, 4.743, 23.336], [1.922, 6.685, 15.31], [5.629, 9.954, 21.39], [2.126, 7.234, 21.57], [5.63, 3.45, 22.975], [2.128, 1.982, 21.586], [1.739, 4.685, 15.638], [5.625, 7.228, 21.578], [2.006, 4.845, 18.297], [2.123, 9.958, 21.384], [9.127, 4.707, 21.385], [2.128, 3.454, 22.971], [5.628, 1.979, 21.593], [3.523, 10.276, 18.02], [7.394, 1.186, 19.818], [9.126, 1.982, 21.589], [7.377, 0.865, 21.881], [9.781, 0.698, 18.946], [9.144, 5.284, 18.028], [7.733, 0.834, 17.024], [2.124, 8.698, 22.964], [0.411, 6.744, 19.724], [5.566, 1.86, 19.076], [0.374, 6.117, 21.863], [7.38, 4.74, 23.343], [9.119, 9.957, 21.388], [0.642, 0.96, 17.538], [5.628, 5.053, 18.867], [0.376, 7.547, 23.39], [10.013, 8.39, 15.865], [9.111, 4.091, 15.113], [2.094, 0.513, 12.672], [8.922, 2.864, 19.264], [9.01, 8.44, 17.656], [5.924, 0.448, 15.905], [2.232, 2.018, 18.163], [8.81, 1.966, 15.387], [3.55, 2.682, 12.283], [5.084, 7.497, 15.971], [8.511, 5.718, 13.922], [5.083, 4.51, 16.801], [6.445, 8.897, 15.106], [1.243, 8.692, 14.822], [3.15, 3.223, 16.578], [10.204, 6.403, 15.044], [6.827, 2.799, 15.447], [10.142, 10.516, 15.963], [4.693, 1.608, 17.241], [9.228, 5.606, 10.557], [7.76, 0.445, 14.401]]}, "run_times": ["melt and quench of 2 cells with the learned potential PET-MAD, 64 runs (165 atoms): 2,137 to 4,841 s each on 4 vCPUs (AMD EPYC, Intel Xeon).", "r²SCAN relaxation, 127 runs (165 atoms): 140 to 736 s each on 16 vCPUs (AMD EPYC, Intel Xeon).", "HSE06 single point, 4 runs (165 atoms): 404 to 910 s each on 16 vCPUs (AMD EPYC, Intel Xeon)."]}